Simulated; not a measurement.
{"formula": "Ca3Ir2C", "space_group": "C2/c", "property": "Bader charges", "method": {"name": "r²SCAN, with Bader's analysis of the density", "program": "our DFT code", "known_error": "In our tests on over 100 crystals, our DFT code's and VASP's mean charges of an element differed by 0.01 e in the median, and by about 0.3 e at most, in perchlorates, where our DFT code's match a calculation with all the electrons."}, "notes": ["A Bader charge is not an oxidation state: in a salt it's usually smaller, and in an alloy it also counts how the atoms share the space.", "Our own script averages the atoms' charges, and gives any maximum of the density on a bond between two like atoms of a non-metal or metalloid to those atoms.", "Electrons between the atoms, as in an electride, count as an atom's unless the density has a maximum there.", "The values leave out spin–orbit coupling."], "structure": {"cell": {"a": 8.985, "b": 8.305, "c": 7.052, "beta": 103.4}, "sites": [["Ca", "4e", 0, 0.1099, 0.25], ["Ca", "8f", 0.1728, 0.4304, 0.9812], ["Ir", "8f", 0.1664, 0.2281, 0.6305], ["C", "4e", 0, 0.7855, 0.25]], "relaxed_in": "r²SCAN", "starting_structure": "a calculated one from the Alexandria database"}, "values": {"mean_charges_e": {"Ca": 1.35, "Ir": -1.51, "C": -1.03}, "mean_basin_volumes_Å3": {"Ca": 14.7, "Ir": 34.5, "C": 14.9}}, "ground_state": {"method": "r²SCAN", "program": "our DFT code", "energy_above_hull_meV_per_atom": 0, "magnetic_order": "none"}, "run_times": {"this_property": ["Our DFT code, r²SCAN single point with Bader charges (12 atoms, 360 k-points): 16 s on 16 vCPUs (AMD EPYC)."]}}